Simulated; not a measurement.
{"formula": "La2SnO5", "space_group": "Pbam", "property": "orbital make-up of the electronic states", "method": {"name": "r²SCAN, with Löwdin's projections of the states", "program": "our DFT code", "known_error": "In our tests on 61 crystals, our DFT code and VASP agreed within 0.05 eV on a centre and 1 point on a share nine times in ten, but another choice of orbitals often changes a share by 10 to 60% of itself, and typically moves a centre by 0.1 eV, or by 0.3 for an early metal's d and 0.7 for a metal's p."}, "notes": ["Our DFT code projects the states on free atoms' orbitals, made orthogonal by Löwdin's method, and our own script averages over energy, so counts and shares are approximate.", "A shell's centre is the mean energy of the middle 80% of its filled states, over all its element's atoms, and its marks are the means around their 10% and 90% points. Its count includes its share of the bonds, so a formally empty shell has one too.", "What a shell has below the lowest energy that is counted, as in the 2s bands of N, O and F, is left out, so its count can be short.", "Energies are from the valence-band top, and states are counted down to −12 eV, or −17 for Sn 5s. A shell may have gaps between its marks, so its centre is a mean and needn't be a level. Weight in a distant band can pull a mark far out, and the centre too.", "The shares of the highest filled and the lowest empty state are means over any states that are degenerate with them. Those within 0.3 eV can differ, since a flatter band nearby can outweigh that state.", "The rest of the states lies in shells that aren't named, such as most elements' outer s, or in no orbital, as between the atoms. Most metals' empty p shells aren't projected on, so their neighbours' counts and shares take in part of that weight.", "The d shell of La is wide enough to take in part of the neighbours' states, so its weight in the filled states can be too high.", "The f shell of La is empty in the free atom, so its count is mixed in from other states, and its weight in the filled states depends much on the projection.", "r²SCAN puts the empty f levels of La too low, so their share of the lowest empty states can be too high.", "These states are calculated without spin–orbit coupling, which would split Sn 5p.", "The remaining notes are on the crystal's structure and ground state.", "The gap in r²SCAN is typically 20 to 30% too narrow, by our tests."], "structure": {"cell": {"a": 6.606, "b": 9.72, "c": 3.393}, "sites": [["La", "4g", 0.0582, 0.3322, 0], ["Sn", "2b", 0, 0, 0.5], ["O", "2d", 0, 0.5, 0.5], ["O", "4g", 0.1692, 0.0732, 0], ["O", "4h", 0.1455, 0.8111, 0.5]], "relaxed_in": "r²SCAN", "starting_structure": "a calculated one from the Open Quantum Materials Database"}, "values": {"filled_shells": {"La 5d": {"electrons_per_atom": 1.1, "centre_eV": -2.41, "lower_mark_eV": -4.2, "upper_mark_eV": -1.2}, "La 4f": {"electrons_per_atom": 0.2, "centre_eV": -1.65, "lower_mark_eV": -3.4, "upper_mark_eV": -0.5}, "Sn 5s": {"electrons_per_atom": 0.7, "centre_eV": -6.16, "lower_mark_eV": -7.1, "upper_mark_eV": -5.1}, "Sn 5p": {"electrons_per_atom": 0.9, "centre_eV": -3.65, "lower_mark_eV": -4.3, "upper_mark_eV": -2.3}, "O 2p": {"electrons_per_atom": 4.9, "centre_eV": -2.0, "lower_mark_eV": -4.1, "upper_mark_eV": -0.6}}, "shares_within_0.3_eV_of_the_valence_band_top_percent": {"O 2p": 94, "La 4f": 2, "La 5d": 2, "the rest": 2}, "shares_within_0.3_eV_of_the_conduction_band_bottom_percent": {"Sn 5s": 29, "La 5d": 24, "O 2p": 15, "La 4f": 9, "the rest": 23}, "shares_of_the_highest_filled_state_percent": {"O 2p": 97, "La 4f": 1, "the rest": 2}, "shares_of_the_lowest_empty_state_percent": {"Sn 5s": 32, "La 5d": 18, "O 2p": 14, "La 4f": 7, "the rest": 30}}, "ground_state": {"method": "r²SCAN", "program": "our DFT code", "energy_above_hull_meV_per_atom": 80, "magnetic_order": "none"}, "run_times": {"this_property": ["Our DFT code, r²SCAN single point with density of states (16 atoms, 96 k-points, 864-point k-mesh for the density of states): 30 s on 16 vCPUs (AMD EPYC)."]}}